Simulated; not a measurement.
{"formula": "CsICl2", "space_group": "R-3m", "property": "effective masses", "method": {"name": "r²SCAN+rVV10 without spin–orbit coupling or phonons, as the bare bands' conductivity masses, averaged over each edge's carriers at 300 K", "program": "The DFT code and BoltzTraP2 26.3.1", "known_error": "In our tests against HSE06 with spin–orbit coupling, r²SCAN's mean masses were 8% off for the electrons of 12 semiconductors and 13% off for the holes of nine, which were mostly too light."}, "notes": ["A carrier's mass is the harmonic mean over directions.", "The distance to the next band is the least at one k-point, among the states within 0.1 eV of the edge.", "Spin–orbit coupling on its heavy atoms can change the masses markedly.", "Coordinates of k are in the reciprocal axes of the conventional cell.", "The remaining notes are on the crystal's structure and ground state.", "The gap of a halide in r²SCAN+rVV10 is typically 25 to 35% too narrow, by our tests."], "structure": {"cell": {"a": 6.219, "c": 12.279}, "sites": [["Cs", "3a", 0, 0, 0], ["I", "3b", 0, 0, 0.5], ["Cl", "6c", 0, 0, 0.2919]], "relaxed_in": "r²SCAN+rVV10", "starting_structure": "a measured one from the Crystallography Open Database"}, "values": {"electron_mass_mₑ": 1.2, "electron_masses_by_direction_mₑ": {"in the ab plane": 4.5, "along c": 0.5}, "electron_density_of_states_mass_mₑ": 2.9, "effective_density_of_conduction_states_at_300_K_per_cm3": 1.2e+20, "conduction_bottom_at": "near k = (0, 0, 0.63)", "distance_to_the_next_conduction_band_eV": 3.5, "hole_mass_mₑ": 1.5, "hole_masses_by_direction_mₑ": {"in the ab plane": 2.2, "along c": 0.94}, "hole_density_of_states_mass_mₑ": 3.9, "effective_density_of_valence_states_at_300_K_per_cm3": 1.9e+20, "valence_top_at": "zone-boundary point k = (0, 0.5, 1)", "distance_to_the_next_valence_band_eV": 0.21}, "ground_state": {"method": "r²SCAN+rVV10", "program": "dft", "energy_above_hull_meV_per_atom": 0, "magnetic_order": "none"}, "run_times": {"this_property": ["r²SCAN+rVV10 single point with band energies, 3 runs (4 atoms, 80 k-points): from 6 s (bands at 1 k-point) to 16 s (bands at 254 k-points) on 4 vCPUs (AMD EPYC), summing to 29 s.", "r²SCAN+rVV10 single point with band energies, 3 runs (4 atoms, 80 k-points): from 6 s to 8 s (both of those: bands at 320 k-points) on 16 vCPUs (AMD EPYC), summing to 21 s.", "BoltzTraP2, band interpolation and Boltzmann transport (4 atoms, 3 bands, 562 irreducible k-points): 10 s on 4 vCPUs (AMD EPYC).", "Together these used 8.2 vCPU-minutes."]}}